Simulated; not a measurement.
{"formula": "SrCaN", "space_group": "R3m", "property": "electric field gradients and quadrupole couplings", "method": {"name": "r²SCAN+rVV10", "program": "dft", "known_error": "In our tests on 74 crystals, 83 quadrupole couplings of various elements lay typically 10% from the measured ones, and within 25% four times in five, though small ones can be far off."}, "notes": ["The gradients are for atoms at rest. Vzz is the tensor's principal value of largest size. A coupling is the size of eQVzz/h, for the isotope's tabulated quadrupole moment Q (Stone, IAEA, INDC(NDS)-0833, 2021)."], "caution": "Some of these results are doubtful; see the notes after them.", "structure": {"cell": {"a": 3.695, "c": 20.044}, "sites": [["Sr", "3a", 0, 0, 0], ["Ca", "3a", 0, 0, 0.4637], ["N", "3a", 0, 0, 0.737]], "relaxed_in": "r²SCAN+rVV10", "starting_structure": "a calculated one, made by putting other elements into a structure from the Materials Project or the Crystallography Open Database and relaxing it with the learned potential PET-OMat"}, "values": {"sites": {"Sr": {"Vzz_1e21_V_per_m2": -3.15, "asymmetry": 0.0, "isotope": "87Sr", "quadrupole_coupling_size_MHz": 23.3, "highest_NQR_line_MHz": 3.88}, "Ca": {"Vzz_1e21_V_per_m2": 1.62, "asymmetry": 0.0, "isotope": "43Ca", "quadrupole_coupling_size_MHz": 1.6, "highest_NQR_line_MHz": 0.342}, "N": {"Vzz_1e21_V_per_m2": 1.11, "asymmetry": 0.0, "Vzz_axis": "along c", "isotope": "14N", "quadrupole_coupling_size_MHz": 0.551, "highest_NQR_line_MHz": 0.413}}}, "ground_state": {"method": "r²SCAN+rVV10", "program": "dft", "energy_above_hull_meV_per_atom": 19, "magnetic_order": "none"}, "notes_on_the_results": {"notes": ["By Löwdin's projections, N's p orbital along the axis of Vzz holds 1.41 electrons, and the two across it 1.44 each on average. These counts move charge from anions to cations, so they compare only between sites with like neighbours, and to about 0.03 electron. In our tests an imbalance of under 0.2 electron followed the gradient poorly.", "At Sr and Ca, a coarser mesh of k-points may change the gradient by up to a quarter, or by 0.04 × 10²¹ V/m² where it is small.", "The remaining notes are on the crystal's structure and ground state.", "Another structure of this formula, one from Alexandria in space group C2/m, lies 14 meV per atom below the crystal."]}, "run_times": {"this_property": ["r²SCAN+rVV10 single point with electric field gradients, 2 runs (3 atoms): 14 s (5,324 k-points) and 33 s (13,500 k-points) on 16 vCPUs (Intel Xeon).", "r²SCAN+rVV10 single point (3 atoms, 2,916 k-points): 41 s on 4 vCPUs (Intel Xeon).", "Together these used 15 vCPU-minutes."]}}